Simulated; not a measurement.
{"formula": "Ba2Pt4BiSb3", "space_group": "P-4m2", "property": "relaxed structure and formation energy", "method": {"name": "r²SCAN+rVV10", "program": "dft"}, "notes": ["A learned potential took the relaxation's first steps, and DFT finished it. No distortion of lower symmetry was looked for, except any that an order of spins or orbitals brings, so the crystal may be unstable against one.", "The values with spin–orbit coupling rest on a further run, with no atom moved. All the others leave it out. In our tests on four compounds of Pb, formation energies lay 0.12 eV per atom below measured enthalpies on average without the coupling, and 0.03 below with it.", "The hull is built from a list of measured and predicted phases of these elements, in the same method. Most of those were relaxed by a learned potential and then loosely by DFT, which in a few left the potential's cell as it was.", "In our tests the cohesive energies of 22 transition metals missed by 0.4 eV per atom on average, and a compound carries its elements' errors in proportion.", "Without spin–orbit coupling, which lowers free atoms of Tl, Pb, Bi and Po, the cohesive energy is too high.", "The states at the Fermi level are averaged over about 0.1 eV.", "A label such as Pt1 counts that element's sites, in the structure's order.", "The formation energy is relative to bcc Ba, fcc Pt, rhombohedral Bi and rhombohedral Sb.", "Our list of phases has no other structure of this formula, so none was compared."], "structure": {"cell": {"a": 4.796, "c": 10.621}, "sites": [["Ba", "2g", 0, 0.5, 0.242], ["Pt", "1a", 0, 0, 0], ["Pt", "1b", 0.5, 0.5, 0], ["Pt", "2g", 0, 0.5, 0.6284], ["Bi", "1c", 0.5, 0.5, 0.5], ["Sb", "1d", 0, 0, 0.5], ["Sb", "2g", 0, 0.5, 0.8794]], "relaxed_in": "r²SCAN+rVV10", "before_relaxation": {"source": "a calculated one from the Alexandria database", "space_group": "P-4m2", "cell": {"a": 4.856, "c": 10.771}, "sites": [["Ba", "2g", 0, 0.5, 0.2404], ["Pt", "1a", 0, 0, 0], ["Pt", "1b", 0.5, 0.5, 0], ["Pt", "2g", 0, 0.5, 0.6294], ["Bi", "1c", 0.5, 0.5, 0.5], ["Sb", "1d", 0, 0, 0.5], ["Sb", "2g", 0, 0.5, 0.8794]]}}, "values": {"formation_energy_eV_per_atom": -0.836, "energy_above_hull_meV_per_atom": 14, "cohesive_energy_eV_per_atom": 4.82, "band_gap_eV": 0.0, "states_at_fermi_level_per_eV_per_atom": 0.47, "unenhanced_sommerfeld_coefficient_mJ_per_K2_per_mol_of_atoms": 1.11, "density_g_per_cm3": 11.07, "volume_Å3_per_atom": 24.43, "magnetic_order": "none", "formation_energy_with_spin_orbit_eV_per_atom": -0.793, "band_gap_with_spin_orbit_eV": 0.0, "states_at_fermi_level_with_spin_orbit_per_eV_per_atom": 0.49, "dimensions_of_bonding": 3, "is_polar": false, "nearest_neighbours_Å": {"Pt–Sb": 2.67, "Pt–Bi": 2.76, "Ba–Pt": 3.52}, "neighbours": {"Ba": "8 Pt (4 at 3.52 and 4 at 3.66 Å), 7 Sb (4 at 3.63, 2 at 3.64 and 1 at 3.85 Å) and 2 Bi at 3.64 Å", "Pt1 and Pt2": "4 Sb at 2.72 Å, 4 Pt at 3.39 Å and 4 Ba at 3.52 Å", "Pt3": "3 Sb (1 at 2.67 and 2 at 2.76 Å), 2 Bi at 2.76 Å and 4 Ba at 3.66 Å", "Bi": "4 Pt at 2.76 Å, 4 Sb at 3.39 Å and 4 Ba at 3.64 Å", "Sb1": "4 Pt at 2.76 Å, 4 Bi at 3.39 Å and 4 Ba at 3.64 Å [distorted cuboctahedron]", "Sb2": "5 Pt (1 at 2.67 and 4 at 2.72 Å) and 5 Ba (4 at 3.63 and 1 at 3.85 Å)"}, "lowest_mixture_of_other_formulas": [{"formula": "BaPt2Sb2", "space_group": "C2/m", "share_of_atoms": 0.5, "formation_energy_eV_per_atom": -0.894, "structure_is_from": "our own calculations"}, {"formula": "BaPt2BiSb", "space_group": "P2_1/m", "share_of_atoms": 0.5, "formation_energy_eV_per_atom": -0.805, "structure_is_from": "OQMD"}], "energy_above_that_mixture_meV_per_atom": 14}, "notes_on_the_results": {"notes": ["No lower state came from starting with parallel or opposed spins."], "on_the_method": {"known_error": "On compounds with a large volume per atom in our tests, it missed measured formation enthalpies by 0.06 eV per atom and volumes by 1.7% on average. Its competing phases and elements may have used any of our builds. Put on one zero, their energies agreed within 0.13 meV per atom in nine of ten, but about one magnetic run in fifty ended in another state."}}, "run_times": {"relaxation_and_ground_state": ["The learned potential PET-MAD, first guess at the structure, which DFT may not use (10 atoms): 15 s on 4 vCPUs (AMD EPYC).", "r²SCAN+rVV10 single point, 9 runs (10 atoms): from 13 s (128 k-points, light settings) to 30 s (384 k-points) on 4 vCPUs (AMD EPYC), summing to 3.4 min.", "r²SCAN+rVV10 single point, 2 runs (20 atoms, 64 k-points, spin-polarised, light settings): 15 to 21 s each on 16 vCPUs (AMD EPYC).", "r²SCAN+rVV10 relaxation, 2 runs (10 atoms): 11 s (192 k-points, 5 steps) and 13 s (384 k-points, 4 steps) on 16 vCPUs.", "r²SCAN+rVV10 single point with band energies (10 atoms, 192 k-points, bands at 93 k-points): 17 s on 16 vCPUs (AMD EPYC).", "r²SCAN+rVV10 single point with density of states (10 atoms, 72 k-points, 576-point k-mesh for the density of states): 15 s on 16 vCPUs (AMD EPYC).", "r²SCAN+rVV10+SOC single point with density of states (10 atoms, 72 k-points, 576-point k-mesh for the density of states): 39 s on 16 vCPUs (AMD EPYC).", "Together these used 49 vCPU-minutes."]}}